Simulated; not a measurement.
{"formula": "LaNiZnSn2", "space_group": "P4/nmm", "property": "electron–phonon coupling and superconductivity", "method": {"name": "Harmonic phonons and their coupling to the electrons by linear response in PBEsol, with spin–orbit coupling, and then the isotropic Eliashberg equations, with an assumed μ* of 0.13, the conventional value (arXiv:cond-mat/9604124), which we take at the phonons' root mean square energy", "program": "dft", "known_error": "In our tests on 11 heavy superconductors it gave 0.4 to 3.4 times the measured transition temperatures, and typically 0.8 times."}, "notes": ["The mesh of phonons stands for a supercell 13 Å wide. The electrons' smearing of 0.4 eV, with which the phonons were calculated, can hide a weak charge-density wave. For the sums over the Fermi surface, the phonons and their coupling were interpolated onto a much denser mesh.", "A transition temperature of zero means that none was found down to 0.1 K.", "It's in PBEsol since we don't run r²SCAN's linear response with spin–orbit coupling."], "caution": "Some of these results are doubtful; see the notes after them.", "values": {"electron_phonon_coupling_lambda": 0.3, "lambda_by_the_element_that_moves": {"La": 0.07, "Ni": 0.04, "Zn": 0.06, "Sn": 0.13}, "three_lowest_branches_share_of_lambda_percent": 25, "most_strongly_coupled_share_of_the_zone_that_gives_half_of_lambda_percent": 33, "superconducting_temperature_K": 0.0, "superconducting_temperature_at_other_mu_star_K": {"0.10": 0, "0.16": 0}, "superconducting_temperature_anisotropic_K": 0.0, "sommerfeld_coefficient_with_phonon_enhancement_mJ_per_K2_per_mol_of_formula_units": 5.8, "states_of_both_spins_at_fermi_level_per_eV_per_atom": 0.38, "plasma_energy_eV": 4.0, "root_mean_square_fermi_speed_1e6_m_per_s": 0.58, "coupling_weighted_logarithmic_mean_phonon_energy_meV": 9.9, "coupling_weighted_root_mean_square_phonon_energy_meV": 14, "lambda_times_mean_square_phonon_energy_meV2": 55, "phonon_energy_below_which_half_of_lambda_lies_meV": 11, "highest_phonon_energy_meV": 31}, "structure": {"origin_choice": 2, "cell": {"a": 4.503, "c": 10.64}, "sites": [["La", "2c", 0.25, 0.25, 0.2581], ["Ni", "2c", 0.25, 0.25, 0.6169], ["Zn", "2a", 0.75, 0.25, 0], ["Sn", "2b", 0.75, 0.25, 0.5], ["Sn", "2c", 0.25, 0.25, 0.8519]], "relaxed_in": "r²SCAN", "starting_structure": "a guess, made by putting other elements into another crystal's structure, and relaxing or resizing it with learned potentials"}, "ground_state": {"method": "r²SCAN", "program": "dft", "energy_above_hull_meV_per_atom": 1, "magnetic_order": "none"}, "notes_on_the_results": {"notes": ["The values aren't for the structure given, but for the one to which it relaxes again in PBEsol without spin–orbit coupling, where its volume is 2.8% smaller.", "With an eighth of the points on the mesh for the Fermi surface, λ comes out 2% higher. The full mesh's density of states is within 3% of the converged one. The phonons' own mesh wasn't refined. At q = (0, 0, 0.5), q = (0.5, 0, 0.5) and q = (0.5, 0.5, 0.5) in the reciprocal axes of the cell that is given, where a distortion would double the primitive cell, the phonons are merely interpolated, so an instability there could be missed."]}, "run_times": {"this_property": ["PBEsol single point, 2 runs (10 atoms): 8 s (75 k-points) and 9 s (432 k-points) on 4 vCPUs.", "PBEsol relaxation (10 atoms, 192 k-points, 6 steps): 20 s on 4 vCPUs (Intel Xeon).", "PBEsol+SOC DFPT electron–phonon coupling with its ground state, Boltzmann resistivity and Eliashberg equations (10 atoms, 216 k-points, 8-point q-mesh, 4,096-point fine k- and q-mesh): 2.1 h on 60 vCPUs (Intel Xeon).", "Together these used 123 vCPU-hours."]}}